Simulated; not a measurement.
{"material": "amorphous Ti₁O₁.₄₅N₀.₃₆ on GaAs", "family": "amorphous insulators on silicon, germanium and other cubic channels", "design": {"channel": "GaAs", "host": "Ti", "guest": null, "share": 0.3, "nitrogen": 0.2}, "what": "one periodic stack of amorphous Ti₁O₁.₄₅N₀.₃₆ and GaAs(001), with two interfaces", "formula": "Ga48Ti48As40N20O78", "method": "A stack is periodic, with two abrupt interfaces on GaAs(001), and has no native oxide, interlayer, hydrogen or fixed charge. Both of the channel's faces end in Ga. The insulator has just enough extra anions to take the electrons of the faces' cut bonds. The insulator was melted and quenched between the faces by the learned potential PET-MAD, with every mass set to 25 u, under restraints that keep the channel whole, its back bonds free of anions, the anions apart and the film unpolarised. Then r²SCAN relaxed it for up to about eight steps at one k-point, with the channel's inner planes held, and lined up the two sides by the potentials at their atoms. The insulator's edges are medians over 6 cells of the glass alone, which PET-MAD quenched and r²SCAN relaxed. They are from PBE0 with 1/ε∞ of exact exchange, in one snapshot of PET-MAD's zero-point and 300 K vibrations. The channel's edges are HSE06's at r²SCAN's lattice, with the valence edge raised as spin–orbit coupling raises r²SCAN's. The code is our DFT code, but for the channel's lattice and spin–orbit shift and the glass's ε∞, which are VASP's.", "check_against_measurements": {"summary": "This method failed its check, against internal photoemission from one group on 12 channels and photoemission from seven groups on silicon. Between channels, a change in the insulator's conduction edge over the channel's valence edge was 0.68 eV off (root mean square), where 0.5 was allowed and predicting no change gives 0.70. A change of insulator was 0.69 eV off for electrons, against 0.64, and 0.87 for holes, against 0.92. Without silica, both were about twice as far off as predicting no change. Against internal photoemission, the conduction edges of insulators other than silica lay 0.5 eV too low on silicon, on average, and 0.5 eV too high on germanium. Barriers for holes were 0.7 eV too high on average, and Al₂O₃'s and HfO₂'s on silicon 0.9 to 2.3 eV too high. Nine of the alloy channels weren't compared, SiGe among them. The channel's gap, which the barrier for electrons subtracts, is unchecked, as are the density, the permittivity and the bonds.", "properties": {}}, "caveats": ["The potential feels no long-range field, and it sets where the ions near the interface end up, and so the interface's dipole. Melting eight pairs again in r²SCAN moved their mean barriers by up to 0.7 eV, and the standard errors leave that out.", "A stack has a gap if r²SCAN gives it over 0.3 eV at its one k-point. The others are averaged in, and the mean is unsound if they are the majority.", "By our own rule, a cell is partly crystallised if its cations' strongest Bragg peak is over half a perfect crystal's. Glassy ones have 0.15 to 0.4 of it, and some lie between.", "The hybrid's gaps of these glasses can miss those of real films by about 2 eV either way. Silica's is 9.9 eV against a measured 8.9 (Afanas'ev and Stesmans, 2000)."], "this_stack": {"electron_barrier_ev": 0.484, "hole_barrier_ev": 1.72, "r2scan_gap_at_one_k_point_ev": 1.389}, "mean_of_all_stacks": {"electron_barrier_ev": 0.37, "hole_barrier_ev": 1.835, "percent_with_a_gap": 100.0}, "partly_crystallised": false, "strongest_bragg_peak_of_the_cations": 0.185, "mean_atom_of_the_channel_faces": {"bonds_to_insulator_anions": 2.0, "bonds_to_insulator_cations": 0.125, "bonds_along_the_face": 0.0, "share_with_under_four_bonds": 0.125}, "largest_force_left_ev_angstrom": 0.038, "quench_ps": 14.1, "structure_from_learned_potential": {"lattice_angstrom": [[11.336, 0.0, 0.0], [0.0, 11.336, 0.0], [0.0, 0.0, 30.936]], "sites_fractional": [["Ga", 0.9541, 0.9465, 0.4651], ["Ga", 0.2776, 0.2743, 0.4602], ["Ga", 0.9736, 0.4883, 0.4583], ["Ga", 0.2608, 0.7766, 0.4524], ["Ga", 0.4935, 0.9767, 0.4662], ["Ga", 0.7543, 0.286, 0.4584], ["Ga", 0.5382, 0.5274, 0.4478], ["Ga", 0.7501, 0.7305, 0.4544], ["As", 0.1248, 0.3756, 0.4167], ["As", 0.3816, 0.1215, 0.4176], ["As", 0.1129, 0.8805, 0.4117], ["As", 0.3734, 0.627, 0.4133], ["As", 0.6249, 0.3746, 0.4047], ["As", 0.8682, 0.1217, 0.4223], ["As", 0.6211, 0.8691, 0.415], ["As", 0.878, 0.6198, 0.4071], ["Ga", 0.9993, 0.2451, 0.3705], ["Ga", 0.25, 0.0038, 0.3683], ["Ga", 0.0023, 0.7493, 0.3648], ["Ga", 0.245, 0.4978, 0.3675], ["Ga", 0.4947, 0.2421, 0.3658], ["Ga", 0.7464, 0.0017, 0.37], ["Ga", 0.4994, 0.752, 0.3663], ["Ga", 0.7525, 0.5009, 0.3627], ["As", 0.125, 0.125, 0.3206], ["As", 0.375, 0.375, 0.3206], ["As", 0.125, 0.625, 0.3206], ["As", 0.375, 0.875, 0.3206], ["As", 0.625, 0.125, 0.3206], ["As", 0.875, 0.375, 0.3206], ["As", 0.625, 0.625, 0.3206], ["As", 0.875, 0.875, 0.3206], ["Ga", 0.0, 0.0, 0.2748], ["Ga", 0.25, 0.25, 0.2748], ["Ga", 0.0, 0.5, 0.2748], ["Ga", 0.25, 0.75, 0.2748], ["Ga", 0.5, 0.0, 0.2748], ["Ga", 0.75, 0.25, 0.2748], ["Ga", 0.5, 0.5, 0.2748], ["Ga", 0.75, 0.75, 0.2748], ["As", 0.125, 0.375, 0.229], ["As", 0.375, 0.125, 0.229], ["As", 0.125, 0.875, 0.229], ["As", 0.375, 0.625, 0.229], ["As", 0.625, 0.375, 0.229], ["As", 0.875, 0.125, 0.229], ["As", 0.625, 0.875, 0.229], ["As", 0.875, 0.625, 0.229], ["Ga", 0.0, 0.25, 0.1832], ["Ga", 0.25, 0.0, 0.1832], ["Ga", 0.0, 0.75, 0.1832], ["Ga", 0.25, 0.5, 0.1832], ["Ga", 0.5, 0.25, 0.1832], ["Ga", 0.75, 0.0, 0.1832], ["Ga", 0.5, 0.75, 0.1832], ["Ga", 0.75, 0.5, 0.1832], ["As", 0.125, 0.125, 0.1374], ["As", 0.375, 0.375, 0.1374], ["As", 0.125, 0.625, 0.1374], ["As", 0.375, 0.875, 0.1374], ["As", 0.625, 0.125, 0.1374], ["As", 0.875, 0.375, 0.1374], ["As", 0.625, 0.625, 0.1374], ["As", 0.875, 0.875, 0.1374], ["Ga", 0.0044, 0.9928, 0.0916], ["Ga", 0.2478, 0.2512, 0.0929], ["Ga", 0.0015, 0.5079, 0.0891], ["Ga", 0.2416, 0.7533, 0.0873], ["Ga", 0.4998, 0.9992, 0.0898], ["Ga", 0.7418, 0.2558, 0.0932], ["Ga", 0.5033, 0.4982, 0.0904], ["Ga", 0.7542, 0.7423, 0.0864], ["As", 0.1396, 0.3878, 0.0488], ["As", 0.3639, 0.1211, 0.0431], ["As", 0.1301, 0.8932, 0.0393], ["As", 0.3677, 0.6096, 0.0437], ["As", 0.6472, 0.3901, 0.0418], ["As", 0.8636, 0.1189, 0.0523], ["As", 0.6216, 0.871, 0.04], ["As", 0.8907, 0.6303, 0.033], ["Ga", 0.9911, 0.2615, 0.0201], ["Ga", 0.2174, 0.0688, 0.9814], ["Ga", 0.9997, 0.7953, 0.9827], ["Ga", 0.2843, 0.4777, 0.9835], ["Ga", 0.4821, 0.2815, 0.0176], ["Ga", 0.7896, 0.9675, 0.0037], ["Ga", 0.4734, 0.7497, 0.9997], ["Ga", 0.8188, 0.4729, 0.9819], ["O", 0.0479, 0.9687, 0.7726], ["Ti", 0.1685, 0.8608, 0.6497], ["Ti", 0.361, 0.7939, 0.7147], ["O", 0.5526, 0.5405, 0.8769], ["Ti", 0.3047, 0.8493, 0.5419], ["Ti", 0.2418, 0.8198, 0.9368], ["Ti", 0.1487, 0.0902, 0.5362], ["N", 0.6138, 0.0465, 0.7458], ["N", 0.7697, 0.3707, 0.6685], ["O", 0.0181, 0.9364, 0.6504], ["N", 0.01, 0.7241, 0.8045], ["O", 0.9635, 0.8716, 0.8721], ["Ti", 0.4974, 0.3313, 0.531], ["O", 0.9743, 0.4119, 0.8103], ["O", 0.4227, 0.5637, 0.6149], ["O", 0.9544, 0.7354, 0.5634], ["Ti", 0.2719, 0.0715, 0.6911], ["N", 0.3833, 0.8613, 0.7712], ["Ti", 0.1872, 0.5876, 0.701], ["O", 0.232, 0.8798, 0.8314], ["O", 0.622, 0.7744, 0.5969], ["Ti", 0.4061, 0.2917, 0.7793], ["Ti", 0.2096, 0.9293, 0.7748], ["Ti", 0.5614, 0.6238, 0.5863], ["O", 0.3675, 0.8017, 0.8975], ["N", 0.9162, 0.3408, 0.9708], ["Ti", 0.2908, 0.6626, 0.605], ["Ti", 0.3888, 0.83, 0.8345], ["Ti", 0.7031, 0.3362, 0.8132], ["Ti", 0.997, 0.1301, 0.7459], ["O", 0.2124, 0.8863, 0.7118], ["N", 0.6635, 0.594, 0.4809], ["O", 0.2769, 0.0653, 0.7586], ["O", 0.3116, 0.5653, 0.9274], ["O", 0.6829, 0.737, 0.8751], ["O", 0.8436, 0.4099, 0.4846], ["Ti", 0.7257, 0.6259, 0.7668], ["O", 0.6465, 0.1888, 0.666], ["O", 0.4987, 0.7259, 0.6876], ["O", 0.0723, 0.3392, 0.8817], ["O", 0.7671, 0.7557, 0.7959], ["O", 0.1355, 0.5385, 0.7588], ["Ti", 0.0262, 0.2682, 0.9364], ["Ti", 0.9933, 0.5547, 0.7854], ["O", 0.8052, 0.9617, 0.8035], ["N", 0.6811, 0.927, 0.6709], ["O", 0.4273, 0.9879, 0.7023], ["N", 0.7355, 0.283, 0.7579], ["O", 0.9415, 0.1689, 0.8011], ["Ti", 0.0198, 0.7155, 0.867], ["O", 0.6968, 0.1578, 0.5803], ["O", 0.1546, 0.577, 0.8531], ["O", 0.1896, 0.2101, 0.5034], ["Ti", 0.7812, 0.2372, 0.6266], ["Ti", 0.7153, 0.4831, 0.522], ["Ti", 0.4861, 0.561, 0.6758], ["O", 0.5238, 0.6823, 0.9493], ["O", 0.0507, 0.9942, 0.5091], ["O", 0.5526, 0.4794, 0.5492], ["O", 0.57, 0.4599, 0.7074], ["O", 0.7688, 0.9234, 0.566], ["N", 0.3968, 0.6643, 0.8329], ["O", 0.6813, 0.1639, 0.8257], ["Ti", 0.086, 0.6657, 0.5435], ["Ti", 0.9461, 0.3849, 0.6855], ["Ti", 0.9503, 0.2835, 0.8436], ["N", 0.2688, 0.7119, 0.6615], ["Ti", 0.1973, 0.452, 0.8924], ["O", 0.4207, 0.233, 0.5671], ["O", 0.1199, 0.4344, 0.6802], ["N", 0.356, 0.4612, 0.7957], ["O", 0.3186, 0.358, 0.8788], ["Ti", 0.5783, 0.045, 0.6854], ["O", 0.0889, 0.1341, 0.5885], ["O", 0.8078, 0.3267, 0.8604], ["N", 0.6277, 0.5766, 0.6383], ["O", 0.9526, 0.1466, 0.9015], ["O", 0.4089, 0.3618, 0.9719], ["O", 0.3369, 0.4802, 0.6874], ["O", 0.3306, 0.8197, 0.9839], ["Ti", 0.7518, 0.1022, 0.7709], ["O", 0.1803, 0.9612, 0.9386], ["O", 0.853, 0.8311, 0.4811], ["O", 0.7458, 0.5996, 0.5661], ["O", 0.262, 0.2953, 0.744], ["O", 0.7416, 0.9771, 0.8857], ["O", 0.0867, 0.1709, 0.9799], ["O", 0.0365, 0.5672, 0.5036], ["Ti", 0.732, 0.5845, 0.8801], ["O", 0.298, 0.6657, 0.7432], ["Ti", 0.8954, 0.986, 0.9051], ["O", 0.0913, 0.7362, 0.933], ["O", 0.6469, 0.3161, 0.505], ["O", 0.7194, 0.514, 0.8186], ["Ti", 0.2667, 0.5873, 0.8011], ["O", 0.9561, 0.2695, 0.6414], ["O", 0.1982, 0.7528, 0.5082], ["O", 0.5191, 0.1844, 0.9018], ["N", 0.8835, 0.5574, 0.7406], ["O", 0.9104, 0.5424, 0.6494], ["O", 0.4886, 0.2548, 0.7319], ["O", 0.8585, 0.0786, 0.636], ["Ti", 0.6629, 0.7623, 0.6601], ["O", 0.9763, 0.2921, 0.7285], ["Ti", 0.8056, 0.7736, 0.5811], ["N", 0.866, 0.0646, 0.7233], ["O", 0.5428, 0.3616, 0.8117], ["Ti", 0.5071, 0.5324, 0.8161], ["O", 0.9015, 0.829, 0.7225], ["O", 0.5633, 0.0174, 0.5177], ["O", 0.7481, 0.527, 0.9329], ["O", 0.1932, 0.8045, 0.5874], ["Ti", 0.6359, 0.0181, 0.5701], ["N", 0.4361, 0.1461, 0.8117], ["O", 0.7774, 0.371, 0.5852], ["O", 0.7232, 0.6854, 0.7093], ["Ti", 0.6965, 0.8729, 0.8422], ["O", 0.5073, 0.0346, 0.6145], ["O", 0.162, 0.4106, 0.9489], ["N", 0.3243, 0.2031, 0.6569], ["O", 0.3686, 0.8761, 0.4834], ["O", 0.8993, 0.6209, 0.8739], ["O", 0.1079, 0.1259, 0.6941], ["N", 0.8282, 0.772, 0.6417], ["Ti", 0.9225, 0.8523, 0.7814], ["Ti", 0.3913, 0.265, 0.9203], ["Ti", 0.4407, 0.6426, 0.9035], ["Ti", 0.2585, 0.3378, 0.6898], ["Ti", 0.8978, 0.6688, 0.6925], ["O", 0.0617, 0.6824, 0.69], ["O", 0.5648, 0.6193, 0.7713], ["Ti", 0.8509, 0.9397, 0.6758], ["O", 0.4047, 0.7424, 0.565], ["O", 0.293, 0.0149, 0.5537], ["N", 0.8896, 0.9126, 0.9612], ["Ti", 0.6412, 0.3125, 0.7101], ["N", 0.2587, 0.9901, 0.6378], ["O", 0.4026, 0.3633, 0.4854], ["O", 0.1745, 0.5743, 0.5813], ["Ti", 0.022, 0.1087, 0.6401], ["Ti", 0.4582, 0.0179, 0.7695], ["Ti", 0.7727, 0.4916, 0.6246], ["O", 0.2975, 0.1592, 0.9393], ["Ti", 0.5503, 0.1023, 0.8514], ["Ti", 0.3685, 0.111, 0.6062], ["N", 0.5386, 0.9341, 0.832]]}, "structure_after_r2scan": {"lattice_angstrom": [[11.336, 0.0, 0.0], [0.0, 11.336, 0.0], [0.0, 0.0, 30.936]], "sites_fractional": [["Ga", 0.956, 0.9439, 0.4664], ["Ga", 0.2859, 0.2826, 0.4597], ["Ga", 0.9765, 0.4875, 0.4589], ["Ga", 0.2623, 0.7764, 0.4528], ["Ga", 0.4946, 0.9779, 0.4668], ["Ga", 0.7574, 0.2858, 0.4587], ["Ga", 0.5256, 0.5119, 0.4524], ["Ga", 0.7485, 0.7286, 0.4559], ["As", 0.127, 0.3764, 0.4168], ["As", 0.3845, 0.1243, 0.4182], ["As", 0.1136, 0.8798, 0.4123], ["As", 0.3746, 0.6259, 0.4143], ["As", 0.6267, 0.3749, 0.4056], ["As", 0.8696, 0.1202, 0.4231], ["As", 0.6213, 0.8683, 0.4158], ["As", 0.8787, 0.6198, 0.4084], ["Ga", 0.9992, 0.244, 0.3708], ["Ga", 0.2502, 0.0045, 0.3688], ["Ga", 0.0023, 0.7495, 0.3652], ["Ga", 0.2463, 0.4996, 0.3676], ["Ga", 0.4972, 0.2437, 0.3659], ["Ga", 0.7473, 0.0016, 0.3704], ["Ga", 0.4994, 0.7508, 0.3669], ["Ga", 0.7527, 0.5017, 0.3635], ["As", 0.125, 0.125, 0.3206], ["As", 0.375, 0.375, 0.3206], ["As", 0.125, 0.625, 0.3206], ["As", 0.375, 0.875, 0.3206], ["As", 0.625, 0.125, 0.3206], ["As", 0.875, 0.375, 0.3206], ["As", 0.625, 0.625, 0.3206], ["As", 0.875, 0.875, 0.3206], ["Ga", 0.0, 0.0, 0.2748], ["Ga", 0.25, 0.25, 0.2748], ["Ga", 0.0, 0.5, 0.2748], ["Ga", 0.25, 0.75, 0.2748], ["Ga", 0.5, 0.0, 0.2748], ["Ga", 0.75, 0.25, 0.2748], ["Ga", 0.5, 0.5, 0.2748], ["Ga", 0.75, 0.75, 0.2748], ["As", 0.125, 0.375, 0.229], ["As", 0.375, 0.125, 0.229], ["As", 0.125, 0.875, 0.229], ["As", 0.375, 0.625, 0.229], ["As", 0.625, 0.375, 0.229], ["As", 0.875, 0.125, 0.229], ["As", 0.625, 0.875, 0.229], ["As", 0.875, 0.625, 0.229], ["Ga", 0.0, 0.25, 0.1832], ["Ga", 0.25, 0.0, 0.1832], ["Ga", 0.0, 0.75, 0.1832], ["Ga", 0.25, 0.5, 0.1832], ["Ga", 0.5, 0.25, 0.1832], ["Ga", 0.75, 0.0, 0.1832], ["Ga", 0.5, 0.75, 0.1832], ["Ga", 0.75, 0.5, 0.1832], ["As", 0.125, 0.125, 0.1374], ["As", 0.375, 0.375, 0.1374], ["As", 0.125, 0.625, 0.1374], ["As", 0.375, 0.875, 0.1374], ["As", 0.625, 0.125, 0.1374], ["As", 0.875, 0.375, 0.1374], ["As", 0.625, 0.625, 0.1374], ["As", 0.875, 0.875, 0.1374], ["Ga", 0.0037, 0.9937, 0.0917], ["Ga", 0.2492, 0.2509, 0.0929], ["Ga", 0.0009, 0.5095, 0.0893], ["Ga", 0.2418, 0.7543, 0.0877], ["Ga", 0.5004, 0.9993, 0.09], ["Ga", 0.7413, 0.2566, 0.0932], ["Ga", 0.5036, 0.4987, 0.0907], ["Ga", 0.7552, 0.7426, 0.0867], ["As", 0.1409, 0.3897, 0.0495], ["As", 0.3659, 0.1221, 0.0431], ["As", 0.1323, 0.8957, 0.0399], ["As", 0.3666, 0.6104, 0.0449], ["As", 0.6498, 0.3938, 0.0417], ["As", 0.8645, 0.1217, 0.0525], ["As", 0.6233, 0.8725, 0.0409], ["As", 0.8927, 0.6338, 0.0337], ["Ga", 0.9916, 0.2643, 0.0208], ["Ga", 0.2175, 0.0729, 0.9826], ["Ga", 0.0038, 0.7995, 0.9834], ["Ga", 0.2819, 0.4796, 0.9854], ["Ga", 0.4838, 0.2846, 0.0191], ["Ga", 0.7909, 0.9699, 0.0047], ["Ga", 0.4746, 0.751, 0.0021], ["Ga", 0.8188, 0.4756, 0.9832], ["O", 0.0542, 0.9777, 0.7735], ["Ti", 0.1747, 0.8609, 0.6506], ["Ti", 0.3707, 0.8003, 0.7166], ["O", 0.5564, 0.5475, 0.8788], ["Ti", 0.3085, 0.8502, 0.5421], ["Ti", 0.2463, 0.8244, 0.9385], ["Ti", 0.1581, 0.0952, 0.5349], ["N", 0.6193, 0.0558, 0.7468], ["N", 0.7839, 0.3701, 0.6695], ["O", 0.0247, 0.9371, 0.6516], ["N", 0.0178, 0.7357, 0.8062], ["O", 0.969, 0.8774, 0.8746], ["Ti", 0.5042, 0.3318, 0.5319], ["O", 0.9757, 0.4215, 0.8121], ["O", 0.4324, 0.5699, 0.6177], ["O", 0.9633, 0.7383, 0.565], ["Ti", 0.2781, 0.0754, 0.6923], ["N", 0.3945, 0.8651, 0.7728], ["Ti", 0.1953, 0.5933, 0.7024], ["O", 0.2398, 0.8885, 0.8321], ["O", 0.6266, 0.7747, 0.5987], ["Ti", 0.4146, 0.3009, 0.7794], ["Ti", 0.2127, 0.9338, 0.7754], ["Ti", 0.569, 0.6232, 0.5875], ["O", 0.372, 0.8065, 0.8993], ["N", 0.9175, 0.345, 0.9719], ["Ti", 0.2985, 0.6654, 0.6055], ["Ti", 0.3948, 0.8365, 0.8363], ["Ti", 0.7083, 0.3459, 0.8149], ["Ti", 0.0016, 0.1394, 0.7465], ["O", 0.2201, 0.8896, 0.7128], ["N", 0.6577, 0.5898, 0.4829], ["O", 0.2839, 0.0679, 0.7596], ["O", 0.3134, 0.5699, 0.9297], ["O", 0.6863, 0.7462, 0.8775], ["O", 0.8468, 0.4089, 0.485], ["Ti", 0.7285, 0.6375, 0.7677], ["O", 0.6531, 0.1939, 0.6667], ["O", 0.5059, 0.7294, 0.6888], ["O", 0.076, 0.344, 0.8825], ["O", 0.7724, 0.7646, 0.7982], ["O", 0.1413, 0.5454, 0.7605], ["Ti", 0.0295, 0.2747, 0.9374], ["Ti", 0.9994, 0.5652, 0.7874], ["O", 0.8109, 0.9697, 0.8058], ["N", 0.6893, 0.932, 0.6729], ["O", 0.4345, 0.9923, 0.7038], ["N", 0.7418, 0.2893, 0.76], ["O", 0.9429, 0.177, 0.8015], ["Ti", 0.0245, 0.7222, 0.8688], ["O", 0.7017, 0.158, 0.582], ["O", 0.1579, 0.5832, 0.8542], ["O", 0.2063, 0.2187, 0.5051], ["Ti", 0.7898, 0.238, 0.6267], ["Ti", 0.7194, 0.4843, 0.5223], ["Ti", 0.5, 0.5653, 0.6782], ["O", 0.5258, 0.6846, 0.9518], ["O", 0.0581, 0.0003, 0.5082], ["O", 0.5601, 0.4745, 0.5527], ["O", 0.5897, 0.4694, 0.7111], ["O", 0.7712, 0.9245, 0.5675], ["N", 0.4003, 0.6699, 0.8348], ["O", 0.6868, 0.1716, 0.8278], ["Ti", 0.0915, 0.6636, 0.5439], ["Ti", 0.9618, 0.3834, 0.6824], ["Ti", 0.9537, 0.2913, 0.8444], ["N", 0.2752, 0.7141, 0.6623], ["Ti", 0.1986, 0.4584, 0.8934], ["O", 0.4268, 0.2318, 0.5666], ["O", 0.1357, 0.4401, 0.6806], ["N", 0.3636, 0.4684, 0.7961], ["O", 0.3207, 0.3646, 0.8804], ["Ti", 0.5853, 0.0506, 0.686], ["O", 0.1037, 0.1368, 0.5882], ["O", 0.8119, 0.3338, 0.8625], ["N", 0.6384, 0.5764, 0.6395], ["O", 0.957, 0.152, 0.9025], ["O", 0.4084, 0.3653, 0.9741], ["O", 0.3525, 0.4853, 0.6912], ["O", 0.3334, 0.8232, 0.9859], ["Ti", 0.7571, 0.1095, 0.7734], ["O", 0.1833, 0.9652, 0.9397], ["O", 0.8533, 0.8294, 0.4831], ["O", 0.7537, 0.601, 0.5666], ["O", 0.2678, 0.2957, 0.7444], ["O", 0.7485, 0.9837, 0.8885], ["O", 0.0872, 0.1752, 0.981], ["O", 0.0399, 0.5637, 0.505], ["Ti", 0.7352, 0.5929, 0.8814], ["O", 0.3043, 0.6725, 0.7445], ["Ti", 0.9018, 0.9925, 0.9071], ["O", 0.0957, 0.7398, 0.9348], ["O", 0.6513, 0.3143, 0.5062], ["O", 0.7205, 0.5222, 0.8205], ["Ti", 0.273, 0.593, 0.8019], ["O", 0.9699, 0.2697, 0.6402], ["O", 0.2008, 0.7527, 0.509], ["O", 0.5188, 0.1892, 0.9036], ["N", 0.8874, 0.5724, 0.7443], ["O", 0.9203, 0.5439, 0.6524], ["O", 0.4946, 0.2689, 0.7314], ["O", 0.8704, 0.0817, 0.6366], ["Ti", 0.6716, 0.7686, 0.6602], ["O", 0.9868, 0.3004, 0.7288], ["Ti", 0.8127, 0.7753, 0.5812], ["N", 0.8701, 0.0715, 0.7249], ["O", 0.5477, 0.369, 0.8138], ["Ti", 0.5134, 0.5404, 0.8181], ["O", 0.9081, 0.8359, 0.7233], ["O", 0.5645, 0.0181, 0.5186], ["O", 0.7515, 0.5363, 0.9345], ["O", 0.2015, 0.8077, 0.5891], ["Ti", 0.6384, 0.0199, 0.5706], ["N", 0.4415, 0.154, 0.8112], ["O", 0.7878, 0.3712, 0.5868], ["O", 0.7295, 0.6952, 0.7109], ["Ti", 0.7022, 0.8817, 0.8447], ["O", 0.5121, 0.0354, 0.6155], ["O", 0.1608, 0.4151, 0.9498], ["N", 0.3337, 0.2047, 0.6578], ["O", 0.3697, 0.8766, 0.4833], ["O", 0.9029, 0.6284, 0.8746], ["O", 0.1136, 0.1274, 0.6948], ["N", 0.8341, 0.7742, 0.6422], ["Ti", 0.9271, 0.8603, 0.7821], ["Ti", 0.391, 0.2712, 0.922], ["Ti", 0.4431, 0.647, 0.9058], ["Ti", 0.274, 0.3435, 0.6909], ["Ti", 0.9051, 0.6744, 0.6945], ["O", 0.0686, 0.6882, 0.6922], ["O", 0.5679, 0.6295, 0.7735], ["Ti", 0.8579, 0.9489, 0.6774], ["O", 0.4105, 0.7435, 0.5647], ["O", 0.2985, 0.0148, 0.5536], ["N", 0.8964, 0.9198, 0.9633], ["Ti", 0.6529, 0.3191, 0.7111], ["N", 0.2633, 0.9942, 0.6391], ["O", 0.416, 0.3793, 0.4842], ["O", 0.1824, 0.5766, 0.5822], ["Ti", 0.0367, 0.1072, 0.6397], ["Ti", 0.4637, 0.0236, 0.7704], ["Ti", 0.7831, 0.4926, 0.6261], ["O", 0.2955, 0.1666, 0.9407], ["Ti", 0.5526, 0.1121, 0.8524], ["Ti", 0.3725, 0.1113, 0.6068], ["N", 0.5435, 0.9439, 0.8349]]}, "definitions": "The barrier for holes is the channel's valence edge less the insulator's, and that for electrons is the insulator's conduction edge less the channel's. By our own rule, the glass's valence edge passes over one filled level for every 20 anions, which in oxides usually puts it 0.2 to 0.7 eV under the highest, and with nitrogen can put it further. Its conduction edge passes over up to as many empty levels that are spread over fewer than ten atoms.", "run_times": ["r²SCAN and HSE06 on the channel's crystal in our DFT code (8 atoms): 46 s on 16 vCPUs (Intel Xeon).", "melt, quench and vibrations of the glass with PET-MAD, 6 runs (107 atoms): 2,569 to 3,257 s each on 4 vCPUs (AMD EPYC).", "r²SCAN relaxation of the glass in our DFT code, 6 runs (107 atoms): 249 to 757 s each on 16 vCPUs (AMD EPYC).", "levels of the glass in our DFT code, once with HSE06 and twice with dielectric-dependent PBE0, 6 runs (107 atoms): 299 to 1,063 s each on 16 vCPUs (AMD EPYC, Intel Xeon).", "melt and quench of the insulator on the channel with PET-MAD, 10 runs (234 atoms): 559 to 3,916 s each on 16 vCPUs (AMD EPYC, Intel Xeon).", "r²SCAN relaxation of the stack in our DFT code, 10 runs (234 atoms): 244 to 543 s each on 16 vCPUs (AMD EPYC)."]}